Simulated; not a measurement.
{"formula": "V0.75Al1.25O3", "space_group": "C2/c", "property": "random alloy", "of": {"alloy": "(V1-xAlx)2O3", "x": 0.625}, "method": {"name": "r²SCAN+U (U = 1 eV on V) on a special quasirandom cell of 60 atoms, at 0 K and without the entropy of mixing; the gap is HSE06's without spin–orbit coupling, from that cell's highest filled level to its lowest empty one", "program": "The DFT code, and icet 4.0 for the arrangement", "known_error": "In our tests on seven magnetic oxides of Ti or V, HSE06's gap was 0.9 to 2.2 eV wider than the measured one."}, "notes": ["The gap is that of one small arrangement, whose outermost levels may lie on a few atoms, so it can differ in a larger cell.", "r²SCAN+U can choose the wrong magnetic order for an end member, or give one to a crystal that really has none.", "The distances are means over each shared site's 6 nearest atoms.", "The formation energy is relative to V's fitted energy, fcc Al and O₂'s fitted energy.", "Our list of phases has no other structure of this formula, so none was compared."], "values": {"band_gap_eV": 2.76, "mixing_energy_meV_per_atom": 35.4, "interaction_parameter_eV_per_shared_site": 0.378, "formation_energy_eV_per_atom": -3.031, "net_spin_moment_μB_per_atom": null, "mean_sizes_of_spin_moments_in_atomic_spheres_μB": {"V": 1.47}, "density_g_per_cm3": 4.36, "volume_Å3_per_atom": 9.14, "volume_above_vegards_law_percent": 0.6, "mean_nearest_neighbour_distances_Å": {"V–O": 2.01, "Al–O": 1.93}}, "structure": {"cell": {"a": 8.423, "b": 4.886, "c": 5.268, "beta": 122.47}, "sites": [[{"V": 0.375, "Al": 0.625}, "8f", 0.1011, 0.2499, 0.0555], ["O", "4e", 0, 0.0577, 0.25], ["O", "8f", 0.1527, 0.4019, 0.7507]], "relaxed_in": "r²SCAN+U", "starting_structure": "one between the relaxed V2O3 and Al2O3, both begun in the structure of V2O3, which is a measured one from the Crystallography Open Database"}, "ground_state": {"method": "r²SCAN+U", "program": "dft", "energy_above_hull_meV_per_atom": 35}, "notes_on_the_results": {"notes": ["The cell's spins were started in the antiferromagnetic order that was found for V2O3, with its ions' orbitals filled as in the end members. No other start was tried, so a lower state may exist, and a real alloy's spins may be disordered. The mixing energy is taken from each end member's own lowest state, which for Al2O3 has no moments.", "The cell's net moment of 0.03 μB per atom doesn't count as a value, since it depends on how this one arrangement shares the atoms between the two directions of spin.", "The structure is the supercell's average, in V2O3's symmetry, and the atoms lie up to 0.15 Å from its sites. A learned potential took the relaxation's first steps, and DFT finished it."]}, "run_times": {"this_property": ["r²SCAN+U single point, 13 runs: from 5 s (10 atoms, 320 k-points, light settings) to 16 s (10 atoms, 108 k-points, spin-polarised) on 4 vCPUs, summing to 2.4 min.", "r²SCAN+U single point, 13 runs (spin-polarised): from 6 s (20 atoms, 200 k-points, light settings) to 4.0 min (60 atoms, 72 k-points) on 16 vCPUs, summing to 6.5 min.", "r²SCAN+U search for the lowest filling of the orbitals, 3 runs (spin-polarised, light settings): from 11 s (20 atoms, 18 k-points) to 63 s (10 atoms, 3×3×3 k-mesh) on 4 vCPUs, summing to 97 s.", "r²SCAN+U relaxation (10 atoms, 432 k-points, spin-polarised, 5 steps): 16 s on 4 vCPUs (Intel Xeon 6975P-C).", "r²SCAN+U relaxation, 5 runs (spin-polarised): from 18 s (20 atoms, 90 k-points, 10 steps) to 6.5 min (60 atoms, 48 k-points, 7 steps) on 16 vCPUs (AMD EPYC), summing to 8.2 min.", "r²SCAN+U single point with band energies, 7 runs (spin-polarised): from 7 s (20 atoms, 200 k-points, bands at 8 k-points) to 5.2 min (60 atoms, 72 k-points, bands at 85 k-points) on 16 vCPUs (AMD EPYC), summing to 11 min.", "The learned potential PET-MAD, first guess at the structure, which DFT may not use (20 atoms): 20 s on 4 vCPUs (AMD EPYC).", "r²SCAN single point, 3 runs: from 12 s (10 atoms, 448 k-points) to 15 s (20 atoms, 60 k-points, spin-polarised) on 4 vCPUs (AMD EPYC), summing to 40 s.", "r²SCAN single point (20 atoms, 224 k-points): 9 s on 16 vCPUs (AMD EPYC).", "r²SCAN relaxation (20 atoms, 60 k-points, 5 steps): 6 s on 16 vCPUs (AMD EPYC).", "r²SCAN relaxation, 2 runs (20 atoms): 8 s (36 k-points, 2 steps) and 12 s (48 k-points, 7 steps) on 4 vCPUs (AMD EPYC).", "r²SCAN single point with band energies (10 atoms, 448 k-points, bands at 213 k-points): 6 s on 16 vCPUs (AMD EPYC).", "r²SCAN single point with band energies (10 atoms, 448 k-points, bands at 5 k-points): 11 s on 4 vCPUs (AMD EPYC).", "The learned potential PET-OMat, relaxations of the shaken end members, with the choice of their supercell (60 atoms): 31 s on 4 vCPUs (AMD EPYC).", "icet and the learned potential PET-OMat, search for a special quasirandom structure, and its relaxation to start DFT from (60 atoms): 43 s on 4 vCPUs (AMD EPYC).", "HSE06 single point with band energies (60 atoms, 18 k-points, bands at 4 k-points, spin-polarised): 4.9 min on 32 vCPUs (AMD EPYC).", "Together these used 10 vCPU-hours.", "Its runs, timed or not, include those on its pure end members."]}}